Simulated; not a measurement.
{"formula": "SrMn3(PO4)3", "space_group": "Imma", "property": "Bader charges", "method": {"name": "r²SCAN+U (U = 1.7 eV on Mn), with Bader's analysis of the density", "program": "our DFT code", "known_error": "In our tests on over 100 crystals, our DFT code's and VASP's mean charges of an element differed by 0.01 e in the median, and by about 0.3 e at most, in perchlorates, where our DFT code's match a calculation with all the electrons."}, "notes": ["Sites are numbered by element in the order of the structure's list, and are given only where an element's atoms differ by 0.05 e or more.", "A Bader charge is not an oxidation state: in a salt it's usually smaller, and in an alloy it also counts how the atoms share the space.", "Our own script averages the atoms' charges, and gives any maximum of the density on a bond between two like atoms of a non-metal or metalloid to those atoms.", "The remaining notes are on the crystal's structure and ground state.", "In our tests on oxides of divalent Mn or Ni, the gap in r²SCAN with a U was mostly too narrow, by up to 1.8 eV.", "r²SCAN+U can choose the wrong magnetic order, or give one to a crystal that really has none."], "values": {"mean_charges_e": {"Sr": 1.72, "Mn": 1.72, "P": 3.86, "O": -1.54}, "charges_of_unlike_sites_e": {"Mn1": 1.92, "Mn2": 1.62, "O1": -1.57, "O2": -1.57, "O3": -1.47, "O4": -1.57}, "mean_basin_volumes_Å3": {"Sr": 18.1, "Mn": 9.4, "P": 2.8, "O": 15.0}}, "structure": {"cell": {"a": 10.303, "b": 13.914, "c": 6.633}, "sites": [["Sr", "4e", 0, 0.25, 0.3948], ["Mn", "4a", 0, 0, 0], ["Mn", "8g", 0.25, 0.6323, 0.25], ["P", "4e", 0, 0.25, 0.9087], ["P", "8g", 0.25, 0.0734, 0.25], ["O", "8h", 0, 0.1604, 0.0411], ["O", "8i", 0.1173, 0.25, 0.7614], ["O", "16j", 0.1387, -0.0006, 0.1983], ["O", "16j", 0.2053, 0.1338, 0.4279]], "relaxed_in": "r²SCAN+U (U = 1.7 eV on Mn)", "starting_structure": "a measured one from the Crystallography Open Database"}, "ground_state": {"method": "r²SCAN+U", "program": "our DFT code", "energy_above_hull_meV_per_atom": 0, "magnetic_order": "antiferromagnetic"}, "run_times": {"this_property": ["Our DFT code, r²SCAN+U single point with Bader charges (76 atoms, 48 k-points, spin-polarised): 4.0 min on 16 vCPUs (AMD EPYC)."]}}